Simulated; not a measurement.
{"formula": "BeP2", "space_group": "C2/c", "property": "point defect", "of": {"defect": "Si on P's site", "site": ["P", "4e", 0, 0.5578, 0.25]}, "method": {"name": "HSE06 supercell at one k-point, with the atoms held where r²SCAN left them after a search in PBEsol, and corrected for its size", "program": "VASP 6.6.1, with our DFT code for the band gap and the permittivities, and pydefect 0.10.1 for the correction", "known_error": "Only two deep acceptors' levels were checked, which were 0.06 and 0.13 eV deeper than measured."}, "notes": ["Charges from +1 to −1 were calculated, in a supercell of 72 atoms whose images lie 10.0 Å apart. There, at one mean-value k-point, away from Γ, VASP relaxed eight defect structures with PBEsol, and then, with r²SCAN, the best at each charge that the defect held. A relaxation stops, often at its first step in the second functional, once it is predicted to gain under 4 meV more in the first or 8 meV in the second, and that gain is counted. One that runs out of steps may have up to 50 meV left. The size correction (after Kumagai and Oba) uses a static permittivity of 9.2 to 9.4 by axis. Of three sites it is on the one that is lowest at a charge of −1, by 0.10 and 0.36 eV in PBEsol. Its other charges were started only there, and on another site its levels may differ. Of the five sites that P has, only three were calculated.", "Only the nearest neighbours are listed, so longer bonds may be left out."], "caution": "Some of these results are doubtful; see the notes after them.", "structure": {"cell": {"a": 10.041, "b": 10.04, "c": 7.923, "beta": 108.42}, "sites": [["Be", "8f", 0.0835, 0.1864, 0.0765], ["Be", "8f", 0.1703, 0.4394, 0.4269], ["P", "4e", 0, 0.067, 0.25], ["P", "4e", 0, 0.5578, 0.25], ["P", "8f", 0.0807, 0.312, 0.5796], ["P", "8f", 0.1659, 0.064, 0.9158], ["P", "8f", 0.2462, 0.3122, 0.2531]], "relaxed_in": "r²SCAN", "starting_structure": "a calculated one from the Materials Project"}, "values": {"host_band_gap_eV": 1.55, "stable_charges": [0, -1], "transition_levels": [{"charges": "0/-1", "above_valence_band_eV": null, "below_conduction_band_eV": null}]}, "ground_state": {"method": "r²SCAN", "program": "our DFT code", "energy_above_hull_meV_per_atom": 0, "magnetic_order": "none"}, "notes_on_the_results": {"notes": ["VASP then ran HSE06 on two of the defect's structures and on the perfect cell, with the atoms held. Those are the states that were stable in r²SCAN or might become so, and the hybrid hasn't tested any other charge. The valence-band top is the perfect cell's highest level, moved by r²SCAN's step from its k-point to the true top, and the gap of 1.5 eV is HSE06's by our DFT code.", "A carrier is widely spread in the hybrid. In so small a cell its exchange with itself and the size correction then make its level too deep, so that isn't settled. In our tests such acceptors came out 0.15 to 0.35 eV deeper than measured.", "As the Fermi level rises through the gap, the defect's charge goes from 0 to −1. (0/−1) isn't settled, and came out 0.41 eV above the valence-band top and 1.14 eV below the conduction-band bottom. No positive state was found to be stable in the gap.", "Counting from the valence-band top, the study from r²SCAN's energies, in the same gap, has (0/−1) at 0.25 eV.", "At a charge of −1, it has 2 Be at 2.22 Å and 2 P at 2.26 Å, where P had 2 Be at 2.19 Å and 2 P at 2.21 Å. At a charge of 0, with one unpaired electron and 31% of the atoms' spin on one Si, one Be and one P, it has 2 Be at 2.22 to 2.26 Å and 2 P at 2.25 Å, where P had 2 Be at 2.19 Å and 2 P at 2.21 Å.", "At a charge of 0 a carrier has a wide orbital, which in so small a cell gains up to 0.12 eV too much by exchange with itself, so it may be bound that much less.", "The remaining notes are on the crystal's structure and ground state.", "At its size, the gap in r²SCAN is typically 20 to 40% too narrow, by our tests, and can be under half the real one."]}, "run_times": {"this_property": ["Our DFT code, r²SCAN single point (24 atoms, 32 k-points): 19 s on 4 vCPUs (Intel Xeon).", "Our DFT code, HSE06 single point with band energies (24 atoms, 45 k-points, bands at 4 k-points): 2.4 min on 16 vCPUs (AMD EPYC).", "Our DFT code, r²SCAN single point with band energies (24 atoms, 48 k-points, bands at 4 k-points): 22 s on 4 vCPUs (Intel Xeon).", "Our DFT code, r²SCAN DFPT Γ-point phonons, permittivity and Born charges with their ground state (24 atoms, 60 k-points, further k-points of its own for the field's response): 52 s on 16 vCPUs (AMD EPYC).", "pydefect, finite-size charge corrections, 8 runs: 2 to 3 s each on 4 vCPUs (AMD EPYC), summing to 20 s.", "Its runs, timed or not, include those on the perfect crystal, and the semilocal search for the defect's structures."]}}